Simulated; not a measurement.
{"formula": "Ba4P2O", "space_group": "I4/mmm", "property": "effective masses", "method": {"name": "r²SCAN+rVV10 without spin–orbit coupling or phonons, as the bare bands' conductivity masses, averaged over each edge's carriers at 300 K", "program": "The DFT code and BoltzTraP2 26.3.1", "known_error": "In our tests against HSE06 with spin–orbit coupling, r²SCAN's mean masses were 8% off for the electrons of 12 semiconductors and 13% off for the holes of nine, which were mostly too light."}, "notes": ["A carrier's mass is the harmonic mean over directions.", "The distance to the next band is the least at one k-point, among the states within 0.1 eV of the edge.", "Coordinates of k are in the reciprocal axes of the conventional cell."], "caution": "The crystal's structure or ground state is in some doubt; see the notes after the results.", "structure": {"cell": {"a": 5.099, "c": 16.866}, "sites": [["Ba", "4c", 0, 0.5, 0], ["Ba", "4e", 0, 0, 0.1768], ["P", "4e", 0, 0, 0.3647], ["O", "2a", 0, 0, 0]], "relaxed_in": "r²SCAN+rVV10", "starting_structure": "a calculated one from the Alexandria database"}, "values": {"electron_mass_mₑ": 0.31, "electron_masses_by_direction_mₑ": {"in the ab plane": 0.24, "along c": 0.83}, "electron_density_of_states_mass_mₑ": 0.34, "effective_density_of_conduction_states_at_300_K_per_cm3": 5e+18, "conduction_bottom_at": "zone-boundary point k = (0, 0, 1)", "distance_to_the_next_conduction_band_eV": 0.58, "hole_mass_mₑ": 0.55, "hole_masses_by_direction_mₑ": {"in the ab plane": 0.42, "along c": 1.5}, "hole_density_of_states_mass_mₑ": 1.2, "effective_density_of_valence_states_at_300_K_per_cm3": 3.2e+19, "valence_top_at": "zone-boundary point k = (0, 0, 1)", "distance_to_the_next_valence_band_eV": 0.0}, "ground_state": {"method": "r²SCAN+rVV10", "program": "dft", "energy_above_hull_meV_per_atom": 12, "magnetic_order": "none"}, "notes_on_the_results": {"notes": ["Two bands meet at the valence top, to within 5 meV.", "The remaining notes are on the crystal's structure and ground state.", "The crystal lies 12 meV per atom above another structure of this formula, one from the Materials Project in space group Cmce.", "At its size, the gap in r²SCAN+rVV10 is typically 20 to 40% too narrow, by our tests, and can be under half the real one."]}, "run_times": {"this_property": ["r²SCAN+rVV10 single point with band energies, 2 runs (7 atoms, 100 k-points): 6 s (bands at 1 k-point) and 8 s (bands at 30 k-points) on 4 vCPUs (AMD EPYC).", "r²SCAN+rVV10 single point with band energies, 5 runs (7 atoms, 100 k-points): from 8 s (bands at 152 k-points) to 10 s (bands at 320 k-points) on 16 vCPUs (AMD EPYC), summing to 45 s.", "BoltzTraP2, band interpolation and Boltzmann transport (7 atoms, 4 bands, 643 irreducible k-points): 13 s on 4 vCPUs (Intel Xeon).", "Together these used 14 vCPU-minutes."]}}